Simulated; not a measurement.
{"formula": "CaLaCoNbO6", "space_group": "Pc", "property": "Bader charges", "method": {"name": "r²SCAN+U (U = 2.3 eV on Co), with Bader's analysis of the density", "program": "our DFT code", "known_error": "In our tests on over 100 crystals, our DFT code's and VASP's mean charges of an element differed by 0.01 e in the median, and by about 0.3 e at most, in perchlorates, where our DFT code's match a calculation with all the electrons."}, "notes": ["A Bader charge is not an oxidation state: in a salt it's usually smaller, and in an alloy it also counts how the atoms share the space.", "Our own script averages the atoms' charges, and gives any maximum of the density on a bond between two like atoms of a non-metal or metalloid to those atoms.", "The remaining notes are on the crystal's structure and ground state.", "In our tests on oxides, the gap in r²SCAN with a U missed measured ones by 0.5 eV on average, and was about as often too wide as too narrow.", "r²SCAN+U can choose the wrong magnetic order, or give one to a crystal that really has none."], "structure": {"cell": {"a": 5.535, "b": 5.682, "c": 9.631, "beta": 124.93}, "sites": [["Ca", "2a", 0, 0.1965, 0], ["La", "2a", 0.4733, 0.2961, 0.4967], ["Co", "2a", 0.2339, 0.2513, 0.7484], ["Nb", "2a", 0.7329, 0.2464, 0.2465], ["O", "2a", 0.0649, 0.0468, 0.2926], ["O", "2a", 0.3978, 0.4435, 0.2018], ["O", "2a", 0.4852, 0.0361, 0.6982], ["O", "2a", 0.5884, 0.2768, 0.0056], ["O", "2a", 0.8895, 0.2168, 0.4907], ["O", "2a", 0.9784, 0.4652, 0.8007]], "relaxed_in": "r²SCAN+U (U = 2.3 eV on Co)", "starting_structure": "a calculated one from the Materials Project"}, "values": {"mean_charges_e": {"Ca": 1.61, "La": 2.16, "Co": 1.42, "Nb": 2.81, "O": -1.33}, "mean_basin_volumes_Å3": {"Ca": 11.8, "La": 17.5, "Co": 9.0, "Nb": 8.7, "O": 12.9}}, "ground_state": {"method": "r²SCAN+U", "program": "our DFT code", "energy_above_hull_meV_per_atom": 0, "magnetic_order": "antiferromagnetic"}, "run_times": {"this_property": ["Our DFT code, r²SCAN+U single point with Bader charges (40 atoms, 80 k-points, spin-polarised): 88 s on 16 vCPUs (AMD EPYC)."]}}